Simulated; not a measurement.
{"film": "amorphous InGaZnO₄", "defect": "an oxygen vacancy", "series": "Oxygen vacancies in amorphous InGaZnO₄, from site to site", "method": "Plane-wave PAW DFT in our DFT code, at the one k-point (¼, ¼, ¼) and at the film's own fixed lattice. r²SCAN found the structures, with the middle of a smooth cutoff at 330 eV in the searches and then at 540 eV. HSE06, DD-PBE0 and HISS are single points at those structures, at 510 eV. DD-PBE0 has 1/ε∞ = 0.276 of exact exchange, by the film's calculated ε∞, and HISS is a double range-separated hybrid. An even number of electrons was relaxed without spin, and then tested for a lower magnetic state in r²SCAN, but in the hybrids only at saddles with a narrow gap. \"HSE06, relaxed\" is no single point, but has each structure converged again in HSE06. At each charge DFT relaxed starting structures about the site, and for a full shell that stayed there a learned potential proposed more. The lowest form at the site was taken, which needn't be the lowest in the cell. Where hops were searched, it then settled, step by step, into any lower minimum that it reaches with its electrons kept, either over less than 0.2 eV or, if that minimum is no hop away, by a way no higher than its lowest hop. Values are for the settled form unless they say otherwise. A vacancy lies at that O site of the perfect film which is left over when all O are matched to those by the least movement, so it can move while trapped electrons stay on some of the same metals. An ionised one often settles at another site, and its main level then includes that move. Annealing, which wasn't done, would let an ionised one find lower sites and the glass close up further about it, and so raise its levels. A formation energy has the Fermi level at the conduction edge, counts O from ½O₂ and H from ½H₂ at rest, and has Kumagai and Oba's correction for a charge's images. A level (q/q′) is the Fermi level at which those charges tie. Levels are counted from the same method's conduction edge in the perfect cell, with its atoms at rest, so a negative one is in the gap and a positive one in the band. That edge is at Γ, from a 2×2×2 mesh. Electrons that spread over more than a quarter of the atoms are the band's, and give no value. Atoms' shares and charges, lengths and harmonic wavenumbers are r²SCAN's. A free energy adds the ideal gas and three modes for each atom that comes or goes, and no other change in the film's vibrations or edges. To see whether the glass itself had relaxed, each full shell's form was undone, with any missing O put back in the best of up to 25 holes. A form one hop away wasn't, and may include such a gain. It's the end of one of the lowest few hops, and others may end lower. In, Ga and Zn count as bonded to O within 2.65, 2.35 and 2.5 Å, and to H within 2.45, 2.2 and 2.25. A bond to O is broken or made if it passes that by 0.15 Å on both sides. Coordinates are in Å from the O, the vacant site, the H or the middle of two H.", "film's_making": "The film is modelled by 8 cubic, periodic and stoichiometric cells of 168 atoms, with no surface and no hydrogen of their own. A learned potential cooled each from a melt, at 10 K/ps from 1,900 to 700 K, at no pressure. r²SCAN relaxed the cells to zero pressure, though a cube keeps a shear stress of about 1 GPa, and aged them: it put a vacancy (neutral, and +2) or a proton at each O, or a hydride beside each metal atom, relaxed, undid that and relaxed again, and kept any form that was over 0.04 eV lower with no O–O or metal–metal bond. A wider search can still find lower ones. A sputtered or ALD film isn't made so, and its structure may differ.", "known_errors": "At 34 sites r²SCAN's search was repeated with twice the effort and another seed. Of their 60 forms, 49 kept their energy within 0.05 eV. Seven came out lower, by up to 0.4 eV (about 30% of r²SCAN's gap), and four higher, by up to 0.75. Forms in five compositions were relaxed again in cells eight times as large, in r²SCAN at the lower cutoff and with no new search. Some bare vacancies then gave their electrons to the band, and fell by 0.4 to 1.5 eV (30% of r²SCAN's gap or more), so the small cell can hold forms that a film wouldn't. They were all three neutral ones whose filled level lay within 0.3 eV of the conduction edge, three of 13 from there to 0.7, and seven of nine at +1 within 0.6, but none of 13 deeper forms. With electrons kept at the defect, 39 levels moved by 0.05 eV (root mean square; 4% of that gap), and 81 formation energies by 0.06, but 20 others, in which more than five atoms move over 0.5 Å, by 0.18 (15%). At the same structures, 16 r²SCAN levels differed in VASP by 0.04 eV, and 40 formation energies by 0.07 (root mean squares; 3 and 5% of the gap). From each method's conduction edge, 29 levels lay on average 0.57 eV higher in r²SCAN than in the RPA with G₀W₀'s edge, and 0.40 higher in HSE06 (19 and 14% of G₀W₀'s gap). DD-PBE0's and HISS's differed from the RPA's by 2 and 5% of it (root mean squares), though their gaps are 17% wider. Where the ionised vacancy barely stays at its site, how far it settles depends on the search. ", "lab_check": "We found no measured thermodynamic level or formation energy of this defect in an amorphous film, so those and their trends with composition are unchecked. In crystalline ZnO, each method makes the vacancy deep, with no stable +1 charge, as is observed. Its filled level's depth there was 32% (1.0 eV) less than its absorption peak's energy in HSE06, which misses our bar of 0.8 eV, and 9 to 11% less in DD-PBE0 and HISS. With no bar set, 53 neutral vacancies' filled levels in amorphous InGaZnO₄ were compared with the mean optical depths of states in two sorts of transistor, which were put down to vacancies only by comparison with DFT. On average HSE06's were 17 and 31% too shallow, DD-PBE0's 36 and 13% too deep, and HISS's within 15%. HSE06's gap of amorphous InGaZnO₄ is 21% under measured ones, and DD-PBE0's and HISS's are 8 to 9% over.", "cell": {"atoms": "In24 Ga24 Zn24 O96", "side_Å": 12.84, "film's_density_g/cm³": 5.84}, "site": "cell 5, site 74 (InZn3), an O that was chosen at random, apart from its cell's others", "that_O_in_the_perfect_film": {"its_metals_(and_how_many_O_each_has)": "Zn at 1.93 Å (5 O), Zn at 1.99 Å (4 O), In at 2.09 Å (6 O), Zn at 2.33 Å (5 O)", "Bader_charge_e": -1.29, "electron's_potential_energy_over_the_mean_at_O_eV": 0.72, "atoms_within_3.5_Å_xyz": "O 0.00 0.00 0.00; Zn -1.05 0.81 -1.40; Zn 1.91 0.54 0.15; In 0.03 -2.09 -0.14; Zn -0.14 1.55 1.74; O -1.56 0.34 2.34; O 1.29 2.42 0.75; O 2.05 -1.83 -0.75; O -2.72 -0.66 -1.08; O 0.10 -2.24 2.05; O -2.44 1.86 -0.32; In -3.06 0.01 0.80; O -0.04 2.41 -2.12; O 2.73 -0.44 1.73; O -0.76 -2.45 -2.21; O 2.86 1.32 -1.32; Ga -1.38 -1.45 2.83"}, "cell's_gap_eV": {"r²SCAN": 1.36, "HSE06": 2.48, "DD-PBE0": 3.43, "HISS": 3.39, "HSE06, relaxed": 2.52}, "calculated_static_permittivity_in_the_correction": 13.1, "charges": [{"charge": "+2", "starting_structures": "26", "film's_change": {"furthest_move": "O by 1.32 Å", "move_over_0.5_Å": "3 O", "bonds_made": "1 In–O and 1 Zn–O"}, "atoms_within_3.5_Å_xyz": "O 0.53 1.58 0.11; Zn -1.03 1.01 -1.37; Zn 2.07 0.37 0.07; O -1.89 -0.81 -0.71; In -0.09 -2.28 -0.15; O 1.87 -1.60 -0.70; Zn -0.15 1.73 1.91; O -1.49 0.32 2.28; O 0.07 -2.22 1.97; O -2.54 1.80 -0.36; In -3.06 -0.01 0.82; O 2.75 -0.42 1.73; Ga 1.02 3.08 -1.10; O -0.16 2.52 -2.35; O 2.80 1.53 -1.31; Ga -1.39 -1.45 2.82; O -0.72 -2.55 -2.23", "formation_energy_eV": {"r²SCAN": 2.66, "HSE06": 2.84, "DD-PBE0": 3.69, "HISS": 3.91, "HSE06, relaxed": 2.91}, "of_which_the_images'_correction_in_r²SCAN_eV": 0.47, "a_lower_form_one_hop_away": {"hop": "the vacancy moves", "barrier_in_r²SCAN_eV": 0.27, "formation_energy_eV": {"r²SCAN": 2.36, "HSE06": 2.59, "DD-PBE0": 3.44, "HISS": 3.65, "HSE06, relaxed": 2.69}}}, {"charge": "+1", "starting_structures": "3, of which 3 gave electrons to the conduction band", "no_form": "r²SCAN found none here, and the hybrids weren't tried."}, {"charge": "0", "starting_structures": "36, of which 9 gave electrons to the conduction band", "trapped_electrons": {"of_the_highest_filled_level": "In with 4 O has 22% (and gains 0.77 e), Zn with 4 O has 15% (and gains 0.31 e)", "closest_of_those_metals": "In–Zn at 2.74 Å, against 3.34 in the perfect film"}, "film's_change": {"furthest_move": "In by 0.49 Å", "bonds_broken": "1 In–O"}, "atoms_within_3.5_Å_xyz": "In -0.08 -1.61 -0.17; Zn -0.99 0.70 -1.34; Zn 2.12 0.54 0.17; O 1.15 2.18 0.61; Zn -0.15 1.73 1.92; O -1.50 0.35 2.24; O 2.02 -1.73 -0.73; O 0.13 -2.15 2.02; O -2.40 1.82 -0.33; O -0.04 2.29 -2.12; O -2.88 -0.69 -1.14; In -3.10 -0.02 0.77; O 2.75 -0.45 1.74; Ga -1.38 -1.43 2.82; O -0.81 -2.51 -2.21; O 2.91 1.36 -1.34; Ga 0.93 3.24 -0.92", "trapped_electrons'_Kohn–Sham_level_eV": {"r²SCAN": -0.48, "HSE06": -1.05, "DD-PBE0": -1.89, "HISS": -1.55, "HSE06, relaxed": -1.13}, "formation_energy_eV": {"r²SCAN": 3.52, "HSE06": 3.24, "DD-PBE0": 3.3, "HISS": 3.64, "HSE06, relaxed": 3.25}}], "level_(+2/0)_from_the_conduction_edge_eV": {"r²SCAN": 0.43, "HSE06": 0.2, "DD-PBE0": -0.19, "HISS": -0.13, "HSE06, relaxed": 0.17}, "that_level_with_the_lower_forms_one_hop_away_eV": {"r²SCAN": 0.58, "HSE06": 0.33, "DD-PBE0": -0.07, "HISS": 0.0, "HSE06, relaxed": 0.28}, "stable_charge_at_the_conduction_edge,_before_any_hop": {"r²SCAN": "+2", "HSE06": "+2", "DD-PBE0": "0", "HISS": "0", "HSE06, relaxed": "+2"}, "those_methods_agree_on_it": false, "notes": ["At charge 0, r²SCAN's search found a way under 0.2 eV high on which it gives electrons to the conduction band."], "note_on_the_runs": "A run of rough relaxations has up to four, with the time of all and the steps of the longest.", "run_times": ["rough r²SCAN relaxations of a search, in our DFT code, 8 runs (167 to 168 atoms): 52 to 524 s each on 4 vCPUs (AMD EPYC).", "relaxations with a learned potential, and not DFT, 2 runs (167 atoms): 7 to 8 s each on one shared H100.", "rough r²SCAN relaxations of a search, in our DFT code, 15 runs (167 to 168 atoms): 42 to 224 s each on 8 vCPUs (AMD EPYC).", "r²SCAN relaxation and single point, in our DFT code, 2 runs (167 atoms): 190 to 199 s each on 8 vCPUs (AMD EPYC).", "single points in HSE06, DD-PBE0, HISS, with the search for lower states, in our DFT code, 3 runs (167 to 168 atoms): 38 to 51 s each on one H200.", "HSE06 relaxation and single point, in our DFT code, 3 runs (167 to 168 atoms): 19 to 25 s each on one H200.", "the molecule O₂ in each method, in our DFT code (2 atoms): 231 s on 8 vCPUs (AMD EPYC).", "r²SCAN force constants by finite differences, in our DFT code (168 atoms): 236 s on 8 vCPUs (AMD EPYC).", "r²SCAN relaxation and single point, in our DFT code (168 atoms): 12 s on one H200.", "single points in r²SCAN, HSE06, DD-PBE0, HISS, with the search for lower states, in our DFT code (168 atoms): 130 s on one H100.", "single points in HSE06, with the search for lower states, in our DFT code (168 atoms): 35 s on one H200."]}